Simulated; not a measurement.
{"formula": "HfFeB4", "space_group": "Pbam", "property": "orbital make-up of the electronic states", "method": {"name": "r²SCAN, with Löwdin's projections of the states", "program": "our DFT code", "known_error": "In our tests on 61 crystals, our DFT code and VASP agreed within 0.05 eV on a centre and 1 point on a share nine times in ten, but another choice of orbitals often changes a share by 10 to 60% of itself, and typically moves a centre by 0.1 eV, or by 0.3 for an early metal's d and 0.7 for a metal's p."}, "notes": ["Our DFT code projects the states on free atoms' orbitals, made orthogonal by Löwdin's method, and our own script averages over energy, so counts and shares are approximate.", "A shell's centre is the mean energy of the middle 80% of its filled states, over all its element's atoms, and its marks are the means around their 10% and 90% points. Its count includes its share of the bonds, so a formally empty shell has one too.", "Energies are from the Fermi level, and states are counted down to −12 eV, or −17 for Hf 5d and B 2p. A shell may have gaps between its marks, so its centre is a mean and needn't be a level. Weight in a distant band can pull a mark far out, and the centre too.", "Densities of states are of both spins, and are converged to about 5%, except beside narrow peaks and in dips. Those at the Fermi level are averaged over about 0.1 eV, so beside a steep edge they take in its tail.", "The rest of the states lies in shells that aren't named, such as most elements' outer s, or in no orbital, as between the atoms. Most metals' empty p shells aren't projected on, so their neighbours' counts and shares take in part of that weight.", "These states are calculated without spin–orbit coupling, which would split Hf 5d.", "The remaining notes are on the crystal's structure and ground state.", "r²SCAN puts the magnetic metals Cr, Fe and Co too low in energy beside many of their compounds, so one that has been made can seem unstable, most of all where that element is among its competing phases.", "r²SCAN can give a metal moments that are too large, or that the real one lacks, and can choose the wrong order."], "values": {"filled_shells": {"Hf 5d": {"electrons_per_atom": 2.9, "centre_eV": -4.69, "lower_mark_eV": -10.4, "upper_mark_eV": -1.2}, "Fe 3d": {"electrons_per_atom": 6.8, "centre_eV": -2.56, "lower_mark_eV": -5.6, "upper_mark_eV": -0.6}, "B 2p": {"electrons_per_atom": 2.6, "centre_eV": -5.7, "lower_mark_eV": -10.8, "upper_mark_eV": -2.3}}, "states_at_the_fermi_level_per_eV_per_atom": 0.25, "mean_states_per_eV_per_atom_in_ranges_from_the_fermi_level": {"−1.5 to 0 eV": 0.35, "−0.3 to 0 eV": 0.32, "0 to 0.3 eV": 0.24, "0 to 1.5 eV": 0.3}, "shares_at_the_fermi_level_percent": {"Fe 3d": 58, "B 2p": 22, "Hf 5d": 16, "the rest": 4}, "states_at_the_fermi_level_per_eV_per_atom_of_its_element": {"Hf 5d": 0.23, "Fe 3d": 0.87, "B 2p": 0.083}}, "structure": {"cell": {"a": 5.734, "b": 11.118, "c": 3.245}, "sites": [["Hf", "4g", 0.1278, 0.151, 0], ["Fe", "4g", 0.1331, 0.4099, 0], ["B", "4h", 0.0241, 0.6934, 0.5], ["B", "4h", 0.1149, 0.5475, 0.5], ["B", "4h", 0.1338, 0.9679, 0.5], ["B", "4h", 0.211, 0.8135, 0.5]], "relaxed_in": "r²SCAN", "starting_structure": "a calculated one from the Alexandria database"}, "ground_state": {"method": "r²SCAN", "program": "our DFT code", "energy_above_hull_meV_per_atom": 14, "magnetic_order": "antiferromagnetic"}, "notes_on_the_results": {"notes": ["Within 1.5 eV of the Fermi level the density of states, per eV and atom and averaged over about 0.1 eV, is highest (0.57) at −1.30 eV. It stays above half of that from −1.73 to −1.12 eV, which reaches beyond those 1.5 eV. Within 1.5 eV of the Fermi level it is lowest (0.23) at +0.10 eV."]}, "run_times": {"this_property": ["Our DFT code, r²SCAN single point with density of states (48 atoms, 144 k-points, 720-point k-mesh for the density of states, spin-polarised): 6.3 min on 16 vCPUs (Intel Xeon)."]}}